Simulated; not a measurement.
{"formula": "KTlHg2Cl6", "space_group": "C2/c", "property": "electric field gradients and quadrupole couplings", "method": {"name": "r²SCAN+rVV10", "program": "dft", "known_error": "These runs use's own PAW data, which differ from the ground state's."}, "notes": ["The gradients are for atoms at rest. Vzz is the tensor's principal value of largest size. A coupling is the size of eQVzz/h, for the isotope's tabulated quadrupole moment Q (Stone, IAEA, INDC(NDS)-0833, 2021). A site's number counts its element's sites in the structure's order.", "Spin–orbit coupling is left out, which can move the gradients at and beside Tl and Hg. In our tests it moved some heavy elements' by next to nothing, and Bi's in Bi₂Se₃ by over half.", "We haven't compared a gradient at Tl and Hg with measurement, so the known error doesn't cover it.", "The remaining notes are on the crystal's structure and ground state.", "Without spin–orbit coupling, the gap in r²SCAN+rVV10 of a halide of Tl or Pb is typically about 10% too narrow."], "caution": "Some of these results are doubtful; see the notes after them.", "values": {"sites": {"K": {"Vzz_1e21_V_per_m2": -0.32, "asymmetry": 0.92, "isotope": "39K", "quadrupole_coupling_size_MHz": 0.46, "highest_NQR_line_MHz": 0.26}, "Tl": {"Vzz_1e21_V_per_m2": -4.95, "asymmetry": 0.57}, "Hg": {"Vzz_1e21_V_per_m2": -39.7, "asymmetry": 0.39, "Vzz_axis": "towards a neighbouring Cl", "isotope": "201Hg", "quadrupole_coupling_size_MHz": 371, "highest_NQR_line_MHz": 190}, "Cl1": {"Vzz_1e21_V_per_m2": 19.8, "asymmetry": 0.06, "isotope": "35Cl", "quadrupole_coupling_size_MHz": 39.1, "highest_NQR_line_MHz": 19.6}, "Cl2": {"Vzz_1e21_V_per_m2": 19.4, "asymmetry": 0.18, "isotope": "35Cl", "quadrupole_coupling_size_MHz": 38.3, "highest_NQR_line_MHz": 19.2}, "Cl3": {"Vzz_1e21_V_per_m2": -6.78, "asymmetry": 0.77, "isotope": "35Cl", "quadrupole_coupling_size_MHz": 13.4, "highest_NQR_line_MHz": 7.34}}}, "structure": {"cell": {"a": 13.992, "b": 11.103, "c": 7.444, "beta": 101.13}, "sites": [["K", "4e", 0, 0.167, 0.25], ["Tl", "4e", 0, 0.5271, 0.25], ["Hg", "8f", 0.2357, 0.1105, 0.6843], ["Cl", "8f", 0.1379, 0.3349, 0.0669], ["Cl", "8f", 0.1289, 0.0221, 0.9887], ["Cl", "8f", 0.1397, 0.3193, 0.5667]], "relaxed_in": "r²SCAN+rVV10", "starting_structure": "a calculated one from the Alexandria database"}, "ground_state": {"method": "r²SCAN+rVV10", "program": "dft", "energy_above_hull_meV_per_atom": 42, "magnetic_order": "none"}, "notes_on_the_results": {"notes": ["Where the asymmetry is near 1, Vzz's sign and axis say little.", "The remaining notes are on the crystal's structure and ground state.", "The crystal's relaxation moved far from the starting structure."]}, "run_times": {"this_property": ["r²SCAN+rVV10 single point with electric field gradients (20 atoms, 75 k-points): 44 s on 4 vCPUs (Intel Xeon)."]}}